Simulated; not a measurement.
{"formula": "Li8ThSe6", "space_group": "R-3", "property": "orbital make-up of the electronic states", "method": {"name": "r²SCAN, with Löwdin's projections of the states", "program": "our DFT code", "known_error": "In our tests on 61 crystals, our DFT code and VASP agreed within 0.05 eV on a centre and 1 point on a share nine times in ten, but another choice of orbitals often changes a share by 10 to 60% of itself, and typically moves a centre by 0.1 eV, or by 0.3 for an early metal's d and 0.7 for a metal's p."}, "notes": ["Our DFT code projects the states on free atoms' orbitals, made orthogonal by Löwdin's method, and our own script averages over energy, so counts and shares are approximate.", "A shell's centre is the mean energy of the middle 80% of its filled states, over all its element's atoms, and its marks are the means around their 10% and 90% points. Its count includes its share of the bonds, so a formally empty shell has one too.", "Energies are from the valence-band top, and states are counted down to −12 eV, or −17 for Th 6d and Se 4p. A shell may have gaps between its marks, so its centre is a mean and needn't be a level. Weight in a distant band can pull a mark far out, and the centre too.", "The shares of the highest filled and the lowest empty state are means over any states that are degenerate with them. Those within 0.3 eV can differ, since a flatter band nearby can outweigh that state.", "In reality the 5f states of Th are much changed by spin–orbit coupling and by correlation, which are left out, so their figures are only a rough guide.", "The rest of the states lies in shells that aren't named, such as most elements' outer s, or in no orbital, as between the atoms. Most metals' empty p shells aren't projected on, so their neighbours' counts and shares take in part of that weight.", "The d shell of Th is wide enough to take in part of the neighbours' states, so its weight in the filled states can be too high.", "The f shell of Th is empty in the free atom, so its count is mixed in from other states, and its weight in the filled states depends much on the projection.", "r²SCAN puts the empty f levels of Th too low, so their share of the lowest empty states can be too high.", "These states are calculated without spin–orbit coupling, which would split Se 4p, Th 5f and Th 6d.", "The remaining notes are on the crystal's structure and ground state.", "The gap in r²SCAN is typically 20 to 30% too narrow, by our tests.", "With spin–orbit coupling a gap in r²SCAN is usually too narrow, so it needn't be nearer the real one than the gap without."], "values": {"filled_shells": {"Th 6d": {"electrons_per_atom": 2.3, "centre_eV": null, "lower_mark_eV": null, "upper_mark_eV": -1.0}, "Th 5f": {"electrons_per_atom": 0.7, "centre_eV": -0.74, "lower_mark_eV": -3.3, "upper_mark_eV": -0.2}, "Se 4p": {"electrons_per_atom": 5.1, "centre_eV": -1.23, "lower_mark_eV": -2.4, "upper_mark_eV": -0.3}}, "shares_within_0.3_eV_of_the_valence_band_top_percent": {"Se 4p": 93, "Th 5f": 3, "Th 6d": 1, "the rest": 2}, "shares_within_0.3_eV_of_the_conduction_band_bottom_percent": {"Th 5f": 50, "Th 6d": 28, "Se 4p": 5, "the rest": 18}, "shares_of_the_highest_filled_state_percent": {"Se 4p": 89, "Th 5f": 9, "the rest": 1}, "shares_of_the_lowest_empty_state_percent": {"Th 6d": 51, "Th 5f": 12, "Se 4p": 7, "the rest": 30}}, "structure": {"cell": {"a": 7.217, "c": 20.467}, "sites": [["Li", "6c", 0, 0, 0.3366], ["Li", "18f", 0.0059, 0.3469, 0.876], ["Th", "3a", 0, 0, 0], ["Se", "18f", 0.0034, 0.3406, 0.7486]], "relaxed_in": "r²SCAN", "starting_structure": "a calculated one from the Alexandria database"}, "ground_state": {"method": "r²SCAN", "program": "our DFT code", "energy_above_hull_meV_per_atom": 3, "magnetic_order": "none"}, "notes_on_the_results": {"notes": ["Part of Th 6d lies far down, among the s bands, which pull its lower mark down to −11.2 eV, and can pull its centre too, which comes out at −2.86 eV, so neither is given as a value."]}, "run_times": {"this_property": ["Our DFT code, r²SCAN single point with density of states (15 atoms, 5×5×5 k-mesh, 10×10×10 k-mesh for the density of states): 22 s on 16 vCPUs (AMD EPYC)."]}}